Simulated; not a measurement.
{"formula": "YbCd2", "space_group": "P6_3/mmc", "property": "electron–phonon coupling and superconductivity", "method": {"name": "Harmonic phonons and their coupling to the electrons by linear response in r²SCAN, without spin–orbit coupling, and then the isotropic Eliashberg equations, with an assumed μ* of 0.13, the conventional value (arXiv:cond-mat/9604124), which we take at the phonons' root mean square energy", "program": "dft", "known_error": "In our tests on 39 superconductors it gave 0.3 to 5.5 times the measured transition temperature, and typically 1.3 times, on 20 its λ was typically 1.5 times the value inferred from experiment, and a few metals that hardly superconduct, or don't, got transitions of up to 12 K, but no crystal in those tests has f electrons among its bands."}, "notes": ["The mesh of phonons stands for a supercell 12 Å wide. The electrons' smearing of 0.4 eV, with which the phonons were calculated, can hide a weak charge-density wave. For the sums over the Fermi surface, the phonons and their coupling were interpolated onto a much denser mesh.", "r²SCAN treats the f electrons of Yb as ordinary band electrons, which is wrong where they are nearly localised. Their repulsion, which is left out, makes them heavier, and can break pairs or bind them without phonons, so the real heat capacity and transition may be quite different. Spin–orbit coupling is left out, which may matter with Yb.", "A transition temperature of zero means that none was found down to 0.1 K.", "The remaining notes are on the crystal's structure and ground state.", "r²SCAN binds trivalent Yb too weakly, by about 0.6 eV for each Yb atom beyond its usual error, and divalent YbCl₂ by 0.4, in our tests against measurement. It also puts Yb's filled 4f levels too high, which narrows the gap of a compound of divalent Yb or closes it."], "caution": "Some of these results are doubtful; see the notes after them.", "structure": {"cell": {"a": 5.939, "c": 9.488}, "sites": [["Yb", "4f", "1/3", "2/3", 0.0598], ["Cd", "2a", 0, 0, 0], ["Cd", "6h", 0.8296, 0.6592, 0.25]], "relaxed_in": "r²SCAN", "starting_structure": "a calculated one from the Materials Project"}, "values": {"electron_phonon_coupling_lambda": 0.2, "lambda_by_the_element_that_moves": {"Yb": 0.08, "Cd": 0.13}, "three_lowest_branches_share_of_lambda_percent": 13, "most_strongly_coupled_share_of_the_zone_that_gives_half_of_lambda_percent": 47, "superconducting_temperature_K": 0.0, "superconducting_temperature_at_other_mu_star_K": {"0.10": 0, "0.16": 0}, "superconducting_temperature_anisotropic_K": 0.0, "sommerfeld_coefficient_with_phonon_enhancement_mJ_per_K2_per_mol_of_formula_units": 5.3, "states_of_both_spins_at_fermi_level_per_eV_per_atom": 0.63, "plasma_energy_eV": 3.8, "root_mean_square_fermi_speed_1e6_m_per_s": 0.46, "coupling_weighted_logarithmic_mean_phonon_energy_meV": 8.8, "coupling_weighted_root_mean_square_phonon_energy_meV": 9.9, "lambda_times_mean_square_phonon_energy_meV2": 20, "phonon_energy_below_which_half_of_lambda_lies_meV": 8.6, "highest_phonon_energy_meV": 22}, "ground_state": {"method": "r²SCAN", "program": "dft", "energy_above_hull_meV_per_atom": 5, "magnetic_order": "none"}, "notes_on_the_results": {"notes": ["The density of states is averaged over much less than 0.1 eV, and a mean over that range differs from it.", "With an eighth of the points on the mesh for the Fermi surface, λ comes out 2% higher. The full mesh's density of states is within 3% of the converged one. The phonons' own mesh wasn't refined.", "The remaining notes are on the crystal's structure and ground state.", "The crystal lies 5 meV per atom above another structure of this formula, one built by analogy in space group P6/mmm.", "Spin–orbit coupling takes the ground state's density of states at the Fermi level from 0.72 to 1.60 per eV per atom. So large a change may come from a sharp peak, and is then unreliable."]}, "run_times": {"this_property": ["r²SCAN single point, 2 runs (12 atoms): 14 s (48 k-points) and 58 s (486 k-points) on 4 vCPUs (Intel Xeon).", "r²SCAN relaxation (12 atoms, 196 k-points, 3 steps): 11 s on 16 vCPUs (Intel Xeon).", "r²SCAN DFPT electron–phonon coupling with its ground state, Boltzmann resistivity and Eliashberg equations (12 atoms, 6×6×6 k-mesh, 2×2×2 q-mesh, 14×14×14 fine k- and q-mesh): 63 min on 60 vCPUs (Intel Xeon).", "Together these used 64 vCPU-hours."]}}